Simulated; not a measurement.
{"material": "HfO2 with Gd on 6.25% of the cation sites, Ti on 3.12% of the cation sites and compensating vacancies on 1.56% of the O sites, stress-free", "wanted": "its permittivity, stiffness and piezoelectric constants", "series": ["Fluorite oxides with 2 Gd on cation sites, 1 Ti on cation sites and 1 anion vacancy, in a cell of 32 formula units, stress-free: the host changes", "HfO2 with 2 X on cation sites, 1 Ti on cation sites and 1 anion vacancy, in a cell of 32 formula units, stress-free: the element X changes", "HfO2 with 2 Gd on cation sites, 1 X on cation sites and 1 anion vacancy, in a cell of 32 formula units, stress-free: the element X changes", "HfO2 with 2n Gd on cation sites, n Ti on cation sites and n anion vacancies, in a cell of 32 formula units, stress-free: the number n changes"], "method": "Plane-wave PAW DFT in our DFT code, at 0 K, in a neutral periodic cell of 32 formula units, Hf29Gd2TiO63, with a smooth cutoff centred at 570 eV (510 in HSE06). Structures were searched with the learned potential PET-MAD, and relaxed on the forces of r²SCAN+rVV10. The cations are in one fixed quasi-random arrangement. Vacancies and guest anions are on the lowest sites that a search of each stress-free phase found. The search for the tetragonal phase leans against forms in which Hf and Zr lose their eighth bond, so such a form can lie lower. The cell's edges are relaxed and its angles held, but for the monoclinic one. The 4f shell of Gd is held in the core. Values in r²SCAN, PBEsol, LDA and HSE06 are each relaxed again in that functional, on its own lattice. Gaps are between the last filled and the first empty level on four k-points that include Γ, after a search for lower electronic states. Optical permittivities and Born charges are by perturbation theory, on k-points that our DFT code refines. The ions' harmonic response, the stiffness and the Berry phases are by finite differences on the k-point (¼, ¼, ¼), and in HSE06 on those four points.", "definitions": "Permittivities are relative and at fixed strain, stiffnesses are at fixed field, and piezoelectric constants are the proper ones. All are those of one domain, with no part from moving walls, hopping defects or a change of phase. Axes 1, 2 and 3 are x, y and z, which lie along or near each cell's a, b and c. In the polar phase a is the long axis, and c points along the polarisation as counted from the fluorite structure. The tetragonal phase has a cell like the fluorite's, and its fourfold axis is that of its largest shift, which is usually a. d33f is along c, with the plane across it clamped. A mean is a third of the trace. The effective polar frequency is that at which one vibration with all the Born charges' strength would give the ions' part of the permittivity. The shifts are means along axis 3, for a field or a strain along it, and linearity is tested only there. Coordinations are Hoppe's effective ones.", "known_errors": ["Mean errors of r²SCAN+rVV10 against measurements at room temperature, with marks that were set beforehand: monoclinic and polar fluorites' static permittivity, 17% on 4 values (mark 25%); bulk yttria-stabilised zirconia's static permittivity, 21% on 4 values (mark 20%) and 44% on 1 change with doping, which misses; doped tetragonal and cubic films' static permittivity, 41% on 6 values (mark 25%), which misses; yttria-stabilised zirconia's optical permittivity, 9% on 1 value (mark 10%).", "For HfO2 and its alloys alone, the sizes were off by these amounts: static permittivity −31 to +145% (8 values).", "For ZrO2 and its alloys alone, the sizes were off by these amounts: static permittivity −11 to +27% (6 values); optical permittivity +9% (1 value).", "Laboratories differ by up to about half on these permittivities. Stiffnesses, piezoelectric constants, strained films and uncompensated vacancies weren't checked against measurements.", "Against denser k-meshes, in one or two doped cells, the semilocal permittivities, stiffnesses and e33 moved by 0.2% at most, and the shears' e by under 2%, but the one k-point splits tetragonal HfO2's two equal principal values by up to 6%.", "In 16 polar cells VASP, along our DFT code's patterns of shifts, differed on average by 2.9% in the ions' part of ε33, 3.7% in e33 and 0.6% in C33.", "In 3 doped hafnias, the standard deviation between two or three quasi-random arrangements was 0 to 2% in the monoclinic phase's mean static permittivity, 1 to 5% in the polar one's, 18 to 39% in the tetragonal one's and 7 to 43% in e33.", "In 5 doped zirconias, the standard deviation between two or three quasi-random arrangements was 0 to 1% in the monoclinic phase's mean static permittivity, 1 to 10% in the polar one's, 2 to 7% in the tetragonal one's and 3 to 32% in e33."], "doubts": ["Some of these results are doubtful; see the notes after them."], "phases": {"polar orthorhombic (Pca2₁)": {"mean_static_permittivity": {"r²SCAN+rVV10": 22.5, "r²SCAN": 23.4, "PBEsol": 23.9, "LDA": 22.5, "HSE06": 23.1}, "static_permittivity_11_22_33": {"r²SCAN+rVV10": [19.3, 23.5, 24.6], "r²SCAN": [19.8, 24.5, 26.0], "PBEsol": [20.5, 25.4, 25.9], "LDA": [19.5, 24.0, 24.1], "HSE06": [19.1, 23.6, 26.5]}, "mean_optical_permittivity": {"r²SCAN+rVV10": 4.73, "r²SCAN": 4.71, "PBEsol": 5.14, "LDA": 5.16, "HSE06": 4.4}, "e33_C_per_m2": {"r²SCAN+rVV10": -1.18, "r²SCAN": -1.2, "PBEsol": -1.15, "LDA": -1.2, "HSE06": -1.6}, "e31_C_per_m2": {"r²SCAN+rVV10": -1.46, "r²SCAN": -2.01, "PBEsol": -1.47, "LDA": -0.99, "HSE06": -2.71}, "e32_C_per_m2": {"r²SCAN+rVV10": -1.29, "r²SCAN": -1.44, "PBEsol": -1.28, "LDA": -1.16, "HSE06": -1.76}, "e15_C_per_m2": {"r²SCAN+rVV10": -0.17, "r²SCAN": -0.26, "PBEsol": -0.16, "LDA": -0.07, "HSE06": -0.38}, "e24_C_per_m2": {"r²SCAN+rVV10": 0.69, "r²SCAN": 0.66, "PBEsol": 0.73, "LDA": 0.78, "HSE06": 0.51}, "d33_pm_per_V": {"r²SCAN+rVV10": -1.6, "r²SCAN": -1.2, "PBEsol": -1.5, "LDA": -2.1, "HSE06": -2.1}, "d31_pm_per_V": {"r²SCAN+rVV10": -2.6, "r²SCAN": -4.9, "PBEsol": -2.8, "LDA": -1.0, "HSE06": -9.3}, "d32_pm_per_V": {"r²SCAN+rVV10": -1.7, "r²SCAN": -1.6, "PBEsol": -1.8, "LDA": -1.8, "HSE06": -1.7}, "d15_pm_per_V": {"r²SCAN+rVV10": -2.1, "r²SCAN": -3.6, "PBEsol": -2.1, "LDA": -0.8, "HSE06": -7.0}, "d24_pm_per_V": {"r²SCAN+rVV10": 7.9, "r²SCAN": 7.7, "PBEsol": 9.0, "LDA": 9.2, "HSE06": 5.5}, "d33f_pm_per_V": {"r²SCAN+rVV10": -2.97, "r²SCAN": -3.05, "PBEsol": -3.03, "LDA": -3.04, "HSE06": -4.37}, "C11_C22_C33_GPa": {"r²SCAN+rVV10": [380, 397, 397], "r²SCAN": [348, 391, 395], "PBEsol": [362, 378, 380], "LDA": [401, 399, 397], "HSE06": [303, 387, 391]}, "C23_C13_C12_GPa": {"r²SCAN+rVV10": [133, 120, 151], "r²SCAN": [129, 107, 135], "PBEsol": [130, 118, 146], "LDA": [140, 136, 166], "HSE06": [119, 83, 113]}, "C44_C55_C66_GPa": {"r²SCAN+rVV10": [88, 82, 123], "r²SCAN": [86, 75, 118], "PBEsol": [81, 77, 116], "LDA": [85, 85, 124], "HSE06": [87, 64, 117]}, "Hill_bulk_and_shear_moduli_GPa": {"r²SCAN+rVV10": [220, 108], "r²SCAN": [207, 104], "PBEsol": [212, 101], "LDA": [231, 107], "HSE06": [184, 99]}, "gap_eV": {"r²SCAN+rVV10": 3.05, "r²SCAN": 3.04, "PBEsol": 2.68, "LDA": 2.71, "HSE06": 4.43}, "lattice_constants_A": {"r²SCAN+rVV10": [5.236, 5.046, 5.074], "r²SCAN": [5.252, 5.059, 5.089], "PBEsol": [5.232, 5.045, 5.071], "LDA": [5.184, 5.004, 5.028], "HSE06": [5.253, 5.063, 5.091]}, "what_explains_them_in_r²SCAN+rVV10": {"volume_per_cation_site_A3": 33.52, "density_g_per_cm3": 10.136, "by_element": {"Gd": {"coordination": 6.8, "bond_A": 2.299, "bader_charge_e": 2.21, "mean_born_charge_e": 4.06, "shift_against_O_pm_per_MV_per_cm": 0.94, "shift_against_O_pm_per_percent_of_strain": -1.46}, "Hf": {"coordination": 6.7, "bond_A": 2.129, "bader_charge_e": 2.73, "mean_born_charge_e": 5.19, "shift_against_O_pm_per_MV_per_cm": 0.77, "shift_against_O_pm_per_percent_of_strain": -0.84}, "Ti": {"coordination": 5.6, "bond_A": 1.987, "bader_charge_e": 2.32, "mean_born_charge_e": 4.86, "shift_against_O_pm_per_MV_per_cm": 1.9, "shift_against_O_pm_per_percent_of_strain": -1.35}, "O": {"coordination": 3.4, "bond_A": 2.129, "bader_charge_e": -1.36, "mean_born_charge_e": -2.6}}, "largest_shear_stress_that_the_held_shape_leaves_GPa": 1.6, "anions'_mean_polar_shift_A": 0.264, "vacancies'_and_guest_anions'_sites": [{"what": "anion vacancy", "bonded_sites": ["Hf", "Hf", "Ti"], "nearest_dopant_A": 2.0}], "effective_polar_frequency_per_cm": 295, "ions'_part_of_the_permittivity_33": {"linear": 20.0, "between fields of ±1 MV/cm": 20.0}, "with_the_ions_clamped": {"e33_C_per_m2": 0.57, "C33_GPa": 445}, "ions'_part_of_e33_C_per_m2": {"linear": -1.75, "between strains of ±0.5%": -1.75}}, "second_code": {"method": "VASP 6.6.1, in r²SCAN+rVV10 at 600 eV on a shifted 2×2×2 k-mesh, from its own forces, stresses and Berry phases at our DFT code's structure, with the ions free only along our DFT code's patterns of shifts", "ions'_part_of_the_permittivity_33": {"our DFT code": 19.95, "VASP": 19.25}, "e33_C_per_m2": {"our DFT code": -1.18, "VASP": -1.19}, "C33_GPa": {"our DFT code": 397, "VASP": 401}}}, "tetragonal (P4₂/nmc)": {"mean_static_permittivity": {"r²SCAN+rVV10": 39.2, "r²SCAN": 44.4, "PBEsol": 42.0, "LDA": 38.7, "HSE06": 39.3}, "static_permittivity's_principal_values": {"r²SCAN+rVV10": [20.8, 45.0, 51.8], "r²SCAN": [20.4, 50.9, 61.8], "PBEsol": [22.3, 48.8, 54.8], "LDA": [22.4, 44.5, 49.1], "HSE06": [20.5, 46.0, 51.5]}, "mean_optical_permittivity": {"r²SCAN+rVV10": 4.75, "r²SCAN": 4.71, "PBEsol": 5.16, "LDA": 5.2, "HSE06": 4.43}, "Hill_bulk_and_shear_moduli_GPa": {"r²SCAN+rVV10": [206, 53]}, "gap_eV": {"r²SCAN+rVV10": 4.09, "r²SCAN": 4.07, "PBEsol": 3.65, "LDA": 3.61, "HSE06": 5.46}, "lattice_constants_A": {"r²SCAN+rVV10": [5.08, 5.148, 5.079], "r²SCAN": [5.089, 5.187, 5.093], "PBEsol": [5.076, 5.14, 5.077], "LDA": [5.034, 5.082, 5.034], "HSE06": [5.089, 5.18, 5.093]}, "share_of_Hf_and_Zr_with_eight_bonds_of_those_that_vacancies_allow": {"r²SCAN+rVV10": 0.83, "r²SCAN": 0.67, "PBEsol": 0.83, "LDA": 0.87, "HSE06": 0.67}, "what_explains_them_in_r²SCAN+rVV10": {"volume_per_cation_site_A3": 33.2, "density_g_per_cm3": 10.231, "by_element": {"Gd": {"coordination": 7.8, "bond_A": 2.345, "bader_charge_e": 2.22, "mean_born_charge_e": 4.06, "shift_against_O_pm_per_MV_per_cm": 1.01}, "Hf": {"coordination": 6.7, "bond_A": 2.136, "bader_charge_e": 2.74, "mean_born_charge_e": 5.24, "shift_against_O_pm_per_MV_per_cm": 1.77}, "Ti": {"coordination": 4.4, "bond_A": 1.886, "bader_charge_e": 2.32, "mean_born_charge_e": 4.86, "shift_against_O_pm_per_MV_per_cm": 0.92}, "O": {"coordination": 3.3, "bond_A": 2.135, "bader_charge_e": -1.37, "mean_born_charge_e": -2.62}}, "largest_shear_stress_that_the_held_shape_leaves_GPa": 1.0, "anions'_mean_tetragonal_shift_along_a_b_c_A": [0.08, 0.23, 0.08], "vacancies'_and_guest_anions'_sites": [{"what": "anion vacancy", "bonded_sites": ["Hf", "Hf", "Hf", "Hf"], "nearest_dopant_A": 4.0}], "effective_polar_frequency_per_cm": 212, "ions'_part_of_the_permittivity_33": {"linear": 40.9, "between fields of ±1 MV/cm": 41.7}}}, "monoclinic (P2₁/c)": {"mean_static_permittivity": {"r²SCAN+rVV10": 17.5, "r²SCAN": 18.0, "PBEsol": 18.5, "LDA": 17.6, "HSE06": 17.3}, "static_permittivity's_principal_values": {"r²SCAN+rVV10": [14.9, 18.1, 19.7], "r²SCAN": [15.4, 18.4, 20.1], "PBEsol": [15.8, 18.9, 20.8], "LDA": [14.9, 18.1, 19.9], "HSE06": [15.1, 17.7, 19.1]}, "mean_optical_permittivity": {"r²SCAN+rVV10": 4.58, "r²SCAN": 4.54, "PBEsol": 4.94, "LDA": 4.98, "HSE06": 4.25}, "Hill_bulk_and_shear_moduli_GPa": {"r²SCAN+rVV10": [188, 97]}, "gap_eV": {"r²SCAN+rVV10": 3.06, "r²SCAN": 3.04, "PBEsol": 2.68, "LDA": 2.69, "HSE06": 4.39}, "lattice_constants_A": {"r²SCAN+rVV10": [5.272, 5.123, 5.193], "r²SCAN": [5.304, 5.145, 5.195], "PBEsol": [5.281, 5.128, 5.187], "LDA": [5.225, 5.08, 5.15], "HSE06": [5.311, 5.157, 5.189]}, "what_explains_them_in_r²SCAN+rVV10": {"angles_deg": [90.0, 90.0, 99.2], "volume_per_cation_site_A3": 34.62, "density_g_per_cm3": 9.813, "by_element": {"Gd": {"coordination": 6.7, "bond_A": 2.283, "bader_charge_e": 2.2, "mean_born_charge_e": 3.99, "shift_against_O_pm_per_MV_per_cm": 0.48}, "Hf": {"coordination": 6.6, "bond_A": 2.124, "bader_charge_e": 2.72, "mean_born_charge_e": 5.12, "shift_against_O_pm_per_MV_per_cm": 0.51}, "Ti": {"coordination": 5.3, "bond_A": 1.968, "bader_charge_e": 2.31, "mean_born_charge_e": 4.63, "shift_against_O_pm_per_MV_per_cm": 0.48}, "O": {"coordination": 3.4, "bond_A": 2.125, "bader_charge_e": -1.36, "mean_born_charge_e": -2.56}}, "largest_shear_stress_that_the_held_shape_leaves_GPa": 1.7, "vacancies'_and_guest_anions'_sites": [{"what": "anion vacancy", "bonded_sites": ["Hf", "Hf", "Ti"], "nearest_dopant_A": 2.1}], "effective_polar_frequency_per_cm": 339, "ions'_part_of_the_permittivity_33": {"linear": 13.4, "between fields of ±1 MV/cm": 13.4}}}}, "changes": {"from": "HfO2, stress-free", "the polar phase's mean static permittivity": {"r²SCAN+rVV10": 1.6, "r²SCAN": 1.8, "PBEsol": 1.6, "LDA": 1.4, "HSE06": 2.3, "methods_agree_on_the_sign": "yes"}, "the polar phase's e33, in C/m²": {"r²SCAN+rVV10": 0.22, "r²SCAN": 0.07, "PBEsol": 0.19, "LDA": 0.27, "HSE06": -0.3, "methods_agree_on_the_sign": "no"}, "the polar phase's d33 with its plane clamped, in pm/V": {"r²SCAN+rVV10": 0.45, "r²SCAN": 0.05, "PBEsol": 0.39, "LDA": 0.6, "HSE06": -1.26, "methods_agree_on_the_sign": "no"}, "the tetragonal phase's mean static permittivity": {"r²SCAN+rVV10": -40.4, "r²SCAN": -77.7, "PBEsol": -43.4, "LDA": -17.5, "HSE06": -42.0, "methods_agree_on_the_sign": "yes"}, "the monoclinic phase's mean static permittivity": {"r²SCAN+rVV10": 0.2, "r²SCAN": 0.4, "PBEsol": 0.3, "LDA": 0.1, "HSE06": 0.3, "methods_agree_on_the_sign": "too close to tell"}}, "r²SCAN+rVV10_structure_of_the_polar_phase": {"cell_A": [[10.471, 0.0, 0.0], [0.0, 10.092, 0.0], [0.0, 0.0, 10.149]], "fractional_positions": {"Gd": "0.9885 0.9961 0.9996; 0.4955 0.4995 0.5003", "Hf": "0.9829 0.9908 0.5020; 0.0111 0.7530 0.7505; 0.0158 0.7577 0.2524; 0.9797 0.4916 0.9990; 0.9856 0.4919 0.4981; 0.0217 0.2543 0.7498; 0.0181 0.2603 0.2515; 0.7638 0.9889 0.7487; 0.7671 0.9915 0.2557; 0.7394 0.7672 0.0169; 0.7338 0.7572 0.5069; 0.7647 0.4895 0.2518; 0.7315 0.2590 0.0006; 0.7344 0.2515 0.4934; 0.4807 0.9941 0.9973; 0.4828 0.9964 0.4972; 0.4978 0.7690 0.7460; 0.5135 0.7617 0.2482; 0.4857 0.4934 0.0012; 0.5180 0.2600 0.7501; 0.5134 0.2584 0.2485; 0.2601 0.9928 0.7480; 0.2653 0.9914 0.2492; 0.2305 0.7549 0.9980; 0.2295 0.7596 0.4990; 0.2690 0.4896 0.7509; 0.2666 0.4919 0.2503; 0.2337 0.2648 0.0047; 0.2367 0.2609 0.4993", "Ti": "0.7833 0.4610 0.7347", "O": "0.8562 0.8451 0.8720; 0.8788 0.8511 0.6264; 0.8677 0.8539 0.3797; 0.8757 0.8504 0.1347; 0.9047 0.5871 0.8182; 0.8185 0.5794 0.5752; 0.9298 0.5901 0.3220; 0.8135 0.5911 0.0725; 0.8690 0.3471 0.8687; 0.8877 0.3506 0.6249; 0.8684 0.3546 0.3753; 0.8820 0.3588 0.1236; 0.9294 0.0874 0.7998; 0.8119 0.0834 0.5649; 0.9329 0.0914 0.3224; 0.8078 0.0971 0.0803; 0.6143 0.8678 0.8764; 0.6261 0.9029 0.6255; 0.6161 0.8880 0.3789; 0.6315 0.9013 0.1277; 0.5929 0.6593 0.6147; 0.6747 0.6505 0.3367; 0.5725 0.6611 0.0700; 0.6268 0.4075 0.8685; 0.6500 0.3811 0.6297; 0.6242 0.3841 0.3672; 0.6313 0.3947 0.1226; 0.6785 0.1529 0.8264; 0.5625 0.1640 0.5680; 0.6765 0.1524 0.3222; 0.5601 0.1645 0.0651; 0.3576 0.8602 0.8741; 0.3784 0.8609 0.6211; 0.3644 0.8549 0.3735; 0.3858 0.8561 0.1213; 0.4364 0.5972 0.8275; 0.3162 0.6041 0.5850; 0.4275 0.5963 0.3075; 0.3161 0.5893 0.0669; 0.3726 0.3567 0.8768; 0.3803 0.3512 0.6299; 0.3653 0.3523 0.3705; 0.3813 0.3570 0.1246; 0.4340 0.0868 0.8148; 0.3134 0.0894 0.5672; 0.4335 0.0877 0.3169; 0.3153 0.0897 0.0682; 0.1180 0.8832 0.8658; 0.1282 0.8932 0.6233; 0.1143 0.8963 0.3746; 0.1402 0.8841 0.1297; 0.1710 0.6478 0.8238; 0.0626 0.6602 0.5706; 0.1784 0.6569 0.3251; 0.0597 0.6611 0.0680; 0.1169 0.3931 0.8763; 0.1346 0.3964 0.6258; 0.1181 0.3944 0.3759; 0.1311 0.4053 0.1260; 0.1813 0.1563 0.8279; 0.0676 0.1609 0.5692; 0.1836 0.1596 0.3201; 0.0719 0.1758 0.0774"}}, "notes_on_the_results": {"doubts": ["In r²SCAN and HSE06 the tetragonal cell has distorted with the cell's own period, and only 67% of the Hf and Zr that could have eight bonds keep them. That can halve its permittivity. The other methods are in a less distorted form."]}, "run_times": ["one phase's search with PET-MAD, and its r²SCAN+rVV10 relaxations in our DFT code, 6 runs (95 atoms): 672 to 2,008 s each on 8 vCPUs (AMD EPYC).", "r²SCAN+rVV10 relaxations and responses to fields and strains, for 3 phases, in our DFT code (95 atoms): 4,072 s on 16 vCPUs (AMD EPYC).", "the phases relaxed again in r²SCAN, in our DFT code, with steps from PET-MAD (95 atoms): 232 s on 8 vCPUs (AMD EPYC).", "r²SCAN relaxations and responses to fields and strains, for 3 phases, in our DFT code (95 atoms): 5,142 s on 16 vCPUs (Intel Xeon).", "the phases relaxed again in PBEsol, in our DFT code, with steps from PET-MAD (95 atoms): 198 s on 8 vCPUs (AMD EPYC).", "PBEsol relaxations and responses to fields and strains, for 3 phases, in our DFT code (95 atoms): 2,061 s on 16 vCPUs (Intel Xeon).", "the phases relaxed again in LDA, in our DFT code, with steps from PET-MAD (95 atoms): 390 s on 8 vCPUs (Intel Xeon).", "LDA relaxations and responses to fields and strains, for 3 phases, in our DFT code (95 atoms): 6,628 s on 16 vCPUs (Intel Xeon).", "HSE06 relaxations and responses to fields and strains, for 3 phases, in our DFT code (95 atoms): 598 s on one H100."]}